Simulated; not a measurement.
{"material": "amorphous Sb₃₅Ge₁₃Se₂₇Te₂₅", "nominal_atomic_percent": {"Ge": 13.0, "Sb": 35.0, "Se": 27.0, "Te": 25.0}, "how_its_cells_were_made": "A learned potential (a NEP) cooled 6 melts of about 100 atoms (starting temperature 1200 K) at 0.7 to 2.1 K/ps, under 0.3 GPa, and another, PET-MAD, annealed them. VASP, in r²SCAN+rVV10 without spin, then relaxed each glass's atoms and volume at 0 K. The melts were cooled under a load, which was chosen to bring six trial glasses near their measured densities. So fast a quench leaves more disorder than a real glass has, and the composition may really crystallise or unmix.", "cell": "Number 3 of 6. One cell's values scatter about the glass's.", "atoms_in_the_cell": {"Ge": 13, "Sb": 34, "Se": 26, "Te": 24}, "structure": {"method": "A learned potential's quench, last relaxed in r²SCAN+rVV10 by our DFT code.", "cubic_cell_side_angstrom": 14.541, "positions_angstrom": {"Ge": [[5.84, 10.84, 0.47], [13.62, 2.73, 13.72], [7.5, 4.15, 13.14], [11.27, 5.7, 0.12], [9.11, 8.74, 2.74], [4.18, 9.49, 11.8], [11.7, 8.11, 13.68], [1.76, 2.27, 10.69], [12.41, 10.66, 0.13], [2.78, 7.61, 0.84], [9.68, 3.89, 6.99], [7.15, 6.62, 7.73], [9.47, 2.82, 2.83]], "Sb": [[0.99, 8.59, 11.58], [4.7, 4.05, 0.91], [7.76, 0.14, 6.65], [9.56, 7.95, 7.81], [3.45, 6.61, 6.78], [8.3, 13.66, 9.44], [1.75, 1.55, 6.11], [2.21, 5.86, 4.27], [4.32, 0.05, 1.43], [0.9, 14.38, 3.94], [7.16, 7.65, 11.49], [7.44, 3.93, 8.49], [6.52, 4.51, 4.39], [5.2, 2.25, 10.84], [3.47, 11.4, 3.99], [14.23, 7.13, 13.69], [9.85, 11.76, 0.19], [11.73, 2.54, 9.96], [8.36, 10.17, 6.39], [13.39, 9.11, 9.72], [6.21, 6.28, 2.07], [12.74, 0.84, 1.44], [12.69, 0.75, 7.87], [1.2, 5.28, 8.79], [7.37, 12.65, 3.42], [2.29, 13.76, 7.82], [10.62, 11.99, 6.5], [4.74, 13.22, 12.19], [9.67, 0.91, 12.84], [13.93, 11.15, 4.87], [2.12, 9.25, 7.19], [0.28, 13.34, 13.37], [9.16, 9.4, 10.24], [12.33, 6.01, 4.05]], "Se": [[9.22, 1.8, 10.11], [7.17, 1.8, 13.35], [8.98, 13.06, 12.32], [3.2, 1.68, 12.51], [7.11, 2.27, 3.11], [11.48, 4.59, 8.35], [6.18, 11.05, 12.16], [6.98, 13.27, 0.97], [3.83, 7.54, 3.06], [5.82, 7.32, 5.82], [12.09, 9.87, 6.22], [12.97, 0.68, 4.0], [3.97, 11.06, 6.54], [11.46, 3.82, 13.14], [4.64, 8.53, 14.24], [13.55, 12.85, 1.15], [5.29, 14.35, 9.83], [5.35, 5.02, 12.95], [12.93, 0.6, 12.62], [2.5, 6.87, 10.37], [14.13, 2.74, 6.91], [1.05, 9.15, 4.79], [12.48, 4.55, 1.9], [6.2, 2.18, 6.92], [3.32, 2.94, 9.03], [5.64, 7.35, 9.42]], "Te": [[3.83, 3.6, 3.95], [8.71, 4.9, 0.89], [9.59, 5.6, 4.92], [1.61, 1.37, 1.68], [0.47, 0.08, 9.86], [8.88, 5.4, 11.3], [4.44, 14.08, 4.25], [10.98, 12.59, 9.21], [2.57, 11.65, 11.32], [5.98, 10.17, 3.29], [2.15, 5.09, 0.37], [11.83, 8.32, 2.58], [7.05, 10.99, 8.76], [9.94, 11.31, 3.16], [13.1, 11.37, 12.19], [11.58, 7.38, 11.03], [8.51, 9.28, 0.08], [3.21, 12.15, 0.65], [13.99, 7.17, 7.68], [10.19, 1.47, 6.02], [0.66, 9.13, 0.89], [9.94, 0.47, 1.43], [0.07, 12.01, 7.47], [0.01, 4.13, 11.22]]}}, "density": {"method": "The volume that VASP's r²SCAN+rVV10 gave after the learned potential's quench.", "known_error": "It was about 4% under the measured density in 32 chalcogenide glasses and films.", "g_per_cm3": 5.51}, "thermal_conductivity": {"method": "Calculated by the harmonic theory of Allen and Feldman, in r²SCAN+rVV10 without spin, by our plane-wave PAW DFT code. That relaxed the cell's atoms again at its volume, to 0.003 eV/Å, and found its force constants by perturbation theory, at 300 eV and Γ. They were interpolated to 4×4×4 wavevectors. The long-ranged forces of the Born charges are left out in this cell, where the filled and empty levels at that k-point, which may be a defect's, lie within 0.5 eV, and the levels there are smeared by 0.05 eV. A mode's diffusivity sums its couplings to the others by the heat flux, and we gave that sum's delta function a Gaussian's standard deviation of 0.32 meV, which is four spacings of the lower half of the modes. The modes have Bose–Einstein statistics, and the structure is frozen at every temperature. Anharmonicity, the long free paths of sound waves, any electrons' heat and a film's interfaces are left out.", "known_error": "It usually reads low, and it failed its check on changes. For about 35 chalcogenide glasses and films at room temperature, it gave a median of about 0.75 of the measured value, and 0.6 to 1.15 for eight in ten. Most bulk selenides read about 0.7, as did Ge₂Sb₂Te₅, the best-measured film, while one laboratory's films and two Te-rich glasses mostly read high. It followed the changes among bulk Ge–Ga–Se glasses, but among like tellurides it did worse than assuming none. Other temperatures are unchecked, and many such glasses soften or crystallise below 600 K.", "at_300_k_w_per_m_k": 0.149, "along_x_y_and_z_at_300_k_w_per_m_k": [0.161, 0.141, 0.145], "by_temperature_w_per_m_k": {"100 K": 0.139, "150 K": 0.145, "200 K": 0.147, "250 K": 0.148, "300 K": 0.149, "400 K": 0.149, "500 K": 0.15, "600 K": 0.15}}, "notes_on_the_results": {"remarks": ["1 of the 6 melts showed Bragg peaks at first, and ended amorphous only when cooled again, faster."]}, "run_times": ["r²SCAN+rVV10 relaxation, perturbation theory and Allen–Feldman sums in our DFT code (97 atoms): 954 s on 16 vCPUs (AMD EPYC)."]}